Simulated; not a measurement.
{"formula": "ScNiRh2", "space_group": "P4/mmm", "property": "optical response and colour of a metal", "method": {"name": "r²SCAN", "program": "dft", "known_error": "In our tests on 21 metals, its reflectance near 633 nm missed the measured one by 4 percentage points in the median, but by 19 to 28 in copper, TiN and AuAl₂, and in an earlier test by 38 in VN."}, "notes": ["The spectrum is that of independent particles, without local fields or spin–orbit coupling. The free electrons' damping isn't calculated, but taken as 0.1 eV. The transitions between bands are smeared by 0.1 eV, and their lifetimes, which would smooth peaks and dips, are left out.", "A reflectance is a flat surface's at normal incidence, and the colour is that of its mirror reflection in daylight. They and ε are means over polarisations. The film is free-standing and has that mean ε, and the sunlight is AM1.5G. The sphere is far smaller than the wavelength, and a value for a range is a mean over photon energy. The dip is the lowest clear local minimum from 390 to 750 nm, and its place is only rough.", "These are the figures of the magnetic order that is given, and can change much with that order. The plasma energy and colour can be far off if the moments are false.", "The lowest plasmon is taken as the first energy at which ε₁ rises through zero with an ε₂ under 2, or under 5 if that zero is sharp. The strongest peak of energy loss can lie far higher. Over 8 eV ε₁ often grazes zero, so the plasmon can be many eV wide, and another zero could have counted. Its energy hasn't been tested against measurement."], "caution": "The crystal's structure or ground state is in some doubt; see the notes after the results.", "values": {"unscreened_plasma_energy_of_free_electrons_eV": 5.21, "polarisation_of_plasmon_and_onset": "none, as they are those of the mean ε", "lowest_plasmon_eV": 10.07, "interband_onset_eV": null, "reflectance_percent": {"450 nm": 57, "550 nm": 53, "633 nm": 60, "650 nm": 61}, "permittivity_at_633_nm": {"ε1": -6.5, "ε2": 18}, "dip_in_reflectance": {"wavelength_nm": 530, "reflectance_percent": 53}, "interband_ε2": {"0.5 eV": 45, "0.75 eV": 56, "1 eV": 63, "1.25 eV": 52, "1.5 eV": 34, "2 eV": 18, "3 eV": 16, "5 eV": 7.7}, "plasmonic_quality_−ε1/ε2_at_633_nm": 0.36, "colour_CIELAB": {"L*": 79, "a*": 4, "b*": -2, "C*": 5}, "sunlight_absorbed_by_an_opaque_piece_percent": 35, "daylight_through_a_10_nm_film_percent": 25, "width_of_hyperbolic_range_eV": 0.0, "absorption_of_a_small_sphere_in_water_um2_per_um3": {"400 to 700 nm": 14, "700 to 1350 nm": 3.4}, "mean_interband_ε2_from_800_to_2500_nm": 52}, "structure": {"cell": {"a": 3.916, "c": 3.662}, "sites": [["Sc", "1a", 0, 0, 0], ["Ni", "1c", 0.5, 0.5, 0], ["Rh", "2e", 0, 0.5, 0.5]], "relaxed_in": "r²SCAN", "starting_structure": "a calculated one from the Alexandria database"}, "ground_state": {"method": "r²SCAN", "program": "dft", "energy_above_hull_meV_per_atom": 38, "magnetic_order": "antiferromagnetic", "kind_of_order_is_decided_in_this_method": false}, "notes_on_the_results": {"notes": ["The free electrons' plasma energy is 5.21 eV (5.2 across c and 5.3 along c). The mean ε₁ first rises through zero at 2.33 eV, but with an ε₂ of 17 that is too damped to count as a plasmon. The lowest zero that is sharp, or has little loss, is the plasmon at 10.07 eV.", "Up to 8 eV, the mean ε₂ of the transitions between bands has local peaks of 63 at 1.0 eV and 23 at 2.8 eV. It is already over 1 at 0.3 eV, the lowest energy that is looked at, so no onset is given. A clear window, in which it stays under 1 just above the plasmon, is looked for only where the plasmon lies under 5 eV.", "At 633 nm, depending on the polarisation, it reflects 63% across c and 54% along c, a contrast of 9 points.", "The absorption of a small sphere of it in water has no strong, clear peak between 0.5 and 5 eV, but rises to 61 μm² per μm³ by 5 eV. The sphere's plasmon needs ε₁ near −3.5 and a small ε₂.", "From 2.06 eV to 2.78 eV, ε₁ is negative for one polarisation and positive for another, and that is the widest of several such stretches. But to count as hyperbolic it has to be larger in size than ε₂ in both, and no such range is 0.05 eV wide. Within that stretch it comes nearest at 2.17 eV, where ε is −6.3 + 19i across c and 4.2 + 13i along c.", "The remaining notes are on the crystal's structure and ground state.", "The magnetic order is undecided, since the lowest states are too close to rank with confidence. DFT often gives a metal weak moments that the real one lacks, so this one's may not be real."]}, "run_times": {"this_property": ["r²SCAN single point with independent-particle optics (8 atoms, 1,960 k-points, 980-point k-mesh for the optics, 141 bands, k·p interpolation between the k-points, spin-polarised): 1.7 min on 16 vCPUs (AMD EPYC)."]}}